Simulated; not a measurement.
{"formula": "CsPaPt2Sb2", "space_group": "P-3m1", "property": "Mössbauer parameters", "of": {"nucleus": "121Sb"}, "method": {"name": "r²SCAN+rVV10", "program": "dft", "known_error": "In our tests its isomer shifts missed 16 measured ones by 0.5 mm/s on average, and its quadrupole couplings missed 83 measured ones of various elements, three of them Sb's, by 10% in the median."}, "notes": ["The parameters are for atoms at rest. Velocities are for the γ ray of 37.13 keV. The coupling is eQVzz, for the ground level's tabulated quadrupole moment Q of −543 mb (Stone, IAEA, INDC(NDS)-0833, 2021).", "The isomer shift is against InSb, from the density at the nucleus by a straight line that is fitted to the measured shifts of 16 sites. In our tests that line put InSb itself at +0.47 mm/s, and not at zero. How well it ranks similar crystals hasn't been tested.", "Spin–orbit coupling is left out, which can move the gradients at and beside Pa, Pt and Sb. In our tests it moved some heavy elements' by next to nothing, and Bi's in Bi₂Se₃ by over half.", "The remaining notes are on the crystal's structure and ground state.", "Few compounds of Pa have been made, so a missing competing phase is likelier than usual.", "DFT can miss strong correlation in the 5f bands of protactinium, so the real states at the Fermi level may be quite different."], "values": {"sites": {"Sb": {"isomer_shift_mm_per_s": 1.05, "quadrupole_coupling_mm_per_s": 4.9, "Vzz_1e21_V_per_m2": -11.2, "asymmetry": 0, "Vzz_axis": "along c"}}}, "structure": {"cell": {"a": 4.414, "c": 10.196}, "sites": [["Cs", "1a", 0, 0, 0], ["Pa", "1b", 0, 0, 0.5], ["Pt", "2d", "1/3", "2/3", 0.3474], ["Sb", "2d", "1/3", "2/3", 0.7217]], "relaxed_in": "r²SCAN+rVV10", "starting_structure": "a calculated one from the Alexandria database"}, "ground_state": {"method": "r²SCAN+rVV10", "program": "dft", "energy_above_hull_meV_per_atom": 9, "magnetic_order": "none"}, "notes_on_the_results": {"notes": ["By Löwdin's projections, Sb's valence shell holds 1.56 s and 3.53 p electrons, of which the p orbital along the axis of Vzz holds 1.26 electrons, and the two across it 1.13 each on average. These counts move charge from anions to cations, so they compare only between sites with like neighbours, and to about 0.03 electron. In our tests an imbalance of under 0.2 electron followed the gradient poorly. In a few test crystals an s electron was worth about −19 mm/s of shift, and a p electron +1."]}, "run_times": {"this_property": ["r²SCAN+rVV10 single point with electric field gradients, 2 runs (6 atoms): 22 s (1,125 k-points) and 50 s (2,888 k-points) on 16 vCPUs (Intel Xeon).", "r²SCAN+rVV10 single point (6 atoms, 605 k-points): 55 s on 4 vCPUs (Intel Xeon).", "Together these used 23 vCPU-minutes."]}}